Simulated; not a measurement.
{"formula": "Ag4Au4Al", "space_group": "I4/mmm", "property": "Bader charges", "method": {"name": "r²SCAN, with Bader's analysis of the density", "program": "our DFT code", "known_error": "In our tests on over 100 crystals, our DFT code's and VASP's mean charges of an element differed by 0.01 e in the median, and by about 0.3 e at most, in perchlorates, where our DFT code's match a calculation with all the electrons."}, "notes": ["A Bader charge is not an oxidation state: in a salt it's usually smaller, and in an alloy it also counts how the atoms share the space.", "Our own script averages the atoms' charges, and gives any maximum of the density on a bond between two like atoms of a non-metal or metalloid to those atoms.", "Electrons between the atoms, as in an electride, count as an atom's unless the density has a maximum there.", "The values leave out spin–orbit coupling."], "values": {"mean_charges_e": {"Ag": 0.13, "Au": -0.56, "Al": 1.71}, "mean_basin_volumes_Å3": {"Ag": 16.1, "Au": 20.4, "Al": 8.1}}, "structure": {"cell": {"a": 9.079, "c": 3.73}, "sites": [["Ag", "8i", 0.3346, 0, 0], ["Au", "8h", 0.3394, 0.3394, 0], ["Al", "2a", 0, 0, 0]], "relaxed_in": "r²SCAN", "starting_structure": "a calculated one from the Alexandria database"}, "ground_state": {"method": "r²SCAN", "program": "our DFT code", "energy_above_hull_meV_per_atom": 37, "magnetic_order": "none"}, "run_times": {"this_property": ["Our DFT code, r²SCAN single point with Bader charges (9 atoms, 648 k-points): 26 s on 4 vCPUs (AMD EPYC)."]}}